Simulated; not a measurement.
{"formula": "C8HKN4O2", "space_group": "P2_1/c", "property": "effective masses", "method": {"name": "r²SCAN+rVV10 without spin–orbit coupling or phonons, as the bare bands' conductivity masses, averaged over each edge's carriers at 300 K", "program": "The DFT code and BoltzTraP2 26.3.1"}, "notes": ["A carrier's mass is the harmonic mean over directions.", "The distance to the next band is the least at one k-point, among the states within 0.1 eV of the edge.", "A density-of-states mass gives the effective density of states at 300 K, and can lie under the conductivity mass where a band isn't parabolic.", "Coordinates of k are in the reciprocal axes of the conventional cell.", "The remaining notes are on the crystal's structure and ground state.", "The gap in r²SCAN+rVV10 is typically 20 to 30% too narrow, by our tests."], "caution": "Some of these results are doubtful; see the notes after them.", "structure": {"cell": {"a": 4.007, "b": 9.325, "c": 21.455, "beta": 95.96}, "sites": [["K", "4e", 0.1538, 0.1121, 0.402], ["C", "4e", 0.1757, 0.1231, 0.2211], ["C", "4e", 0.2693, 0.5164, 0.4387], ["C", "4e", 0.3196, 0.1987, 0.6552], ["C", "4e", 0.3322, 0.7319, 0.9609], ["C", "4e", 0.3457, 0.0558, 0.172], ["C", "4e", 0.3757, 0.5926, 0.6676], ["C", "4e", 0.3914, 0.6512, 0.4219], ["C", "4e", 0.4388, 0.1609, 0.1311], ["O", "4e", 0.0584, 0.0664, 0.2652], ["O", "4e", 0.3568, 0.0808, 0.6326], ["N", "4e", 0.1625, 0.2294, 0.7072], ["N", "4e", 0.1699, 0.0967, 0.9494], ["N", "4e", 0.2727, 0.6422, 0.9956], ["N", "4e", 0.3928, 0.7165, 0.6639], ["H", "4e", 0.0655, 0.1512, 0.7331]], "relaxed_in": "r²SCAN+rVV10", "starting_structure": "a measured one from the Crystallography Open Database"}, "values": {"electron_mass_mₑ": 5.0, "electron_masses_by_direction_mₑ": {"at 2° from a": 2.2, "at 2° from the normal to the ab plane": 8.5, "along b": 29}, "electron_density_of_states_mass_mₑ": 4.7, "effective_density_of_conduction_states_at_300_K_per_cm3": 2.6e+20, "conduction_bottom_at": "Γ", "distance_to_the_next_conduction_band_eV": 0.0, "hole_mass_mₑ": 6.5, "hole_masses_by_direction_mₑ": {"at 8° from c": 3.9, "along b": 7.8, "at 8° from the normal to the bc plane": 14}, "hole_density_of_states_mass_mₑ": 5.4, "effective_density_of_valence_states_at_300_K_per_cm3": 3.1e+20, "valence_top_at": "zone-boundary point k = (0.5, 0, 0)", "distance_to_the_next_valence_band_eV": 0.0}, "ground_state": {"method": "r²SCAN+rVV10", "program": "dft", "energy_above_hull_meV_per_atom": 300, "magnetic_order": "none"}, "notes_on_the_results": {"notes": ["The remaining notes are on the crystal's structure and ground state.", "Its volume ends 5% smaller than in the measured structure from which it began."], "on_the_method": {"known_error": "We have no test on bands as narrow as its electrons' and holes', whose masses depend strongly on the functional, and whose real carriers often hop as small polarons."}}, "run_times": {"this_property": ["r²SCAN+rVV10 single point with band energies, 5 runs (64 atoms, 12 k-points): from 19 s (bands at 25 k-points) to 1.8 min (bands at 320 k-points) on 16 vCPUs (AMD EPYC), summing to 5.7 min.", "BoltzTraP2, band interpolation and Boltzmann transport (64 atoms, 8 bands, 285 irreducible k-points): 4 s on 4 vCPUs (AMD EPYC).", "Together these used 91 vCPU-minutes."]}}